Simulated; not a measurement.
{"formula": "TiV2Se4", "space_group": "Fdd2", "property": "electric field gradients and quadrupole couplings", "method": {"name": "r²SCAN", "program": "dft", "known_error": "In our tests on 74 crystals, none a known magnet or with a U, 83 quadrupole couplings lay typically 10% from the measured ones, but small ones can be far off, and in four salts with nearly degenerate d orbitals Fe's Mössbauer splittings were mostly 1.6 to 3 times too large."}, "notes": ["The gradients are for atoms at rest. Vzz is the tensor's principal value of largest size. A coupling is the size of eQVzz/h, for the isotope's tabulated quadrupole moment Q (Stone, IAEA, INDC(NDS)-0833, 2021). A site's number counts its element's sites in the structure's order.", "The gradients are those of the magnetic state, whose order, uneven filling of the orbitals or slight distortion can give a site a gradient or an asymmetry that the structure's symmetry forbids. Where it makes a site's atoms differ, the largest is given. An NQR line leaves out the hyperfine field of that order, which would split it.", "The remaining notes are on the crystal's structure and ground state.", "r²SCAN can choose the wrong magnetic order, or give one to a crystal that really has none."], "caution": "The crystal's structure or ground state is in some doubt; see the notes after the results.", "structure": {"cell": {"a": 11.91, "b": 12.646, "c": 7.482}, "sites": [["Ti", "8a", 0, 0, 0], ["V", "16b", 0.0033, 0.2429, 0.7854], ["Se", "16b", 0.1218, 0.3297, 0.0312], ["Se", "16b", 0.1235, 0.0843, 0.2813]], "relaxed_in": "r²SCAN", "starting_structure": "a calculated one from the Alexandria database"}, "values": {"sites": {"Ti": {"Vzz_1e21_V_per_m2": -3.62, "asymmetry": 0.52, "isotope": "49Ti", "quadrupole_coupling_size_MHz": 21.6, "highest_NQR_line_MHz": 4.5}, "V": {"Vzz_1e21_V_per_m2": -1.6, "asymmetry": 0.74, "Vzz_axis": "towards a neighbouring Se", "isotope": "51V", "quadrupole_coupling_size_MHz": 2.01, "highest_NQR_line_MHz": 0.405}, "Se1": {"Vzz_1e21_V_per_m2": -5.28, "asymmetry": 0.47}, "Se2": {"Vzz_1e21_V_per_m2": -5.43, "asymmetry": 0.31}}}, "ground_state": {"method": "r²SCAN", "program": "dft", "energy_above_hull_meV_per_atom": 21, "magnetic_order": "antiferromagnetic"}, "notes_on_the_results": {"notes": ["By Löwdin's projections, V's d orbitals hold 3.79 electrons, and dxy + dx²−y² − (dxz + dyz)/2 − dz² is −0.06, with z along the axis of Vzz. These counts move charge from anions to cations, so they compare only between sites with like neighbours, and to about 0.03 electron. A positive imbalance makes Vzz more positive, but uneven p orbitals, which aren't counted, often outweigh it.", "The remaining notes are on the crystal's structure and ground state.", "The crystal's relaxation began in space group Cc with 14 atoms in the primitive cell, and ended within 0.03 Å of the higher symmetry of space group Fdd2.", "Without a U, the gap in r²SCAN of a compound with moments on an open d shell can be several times too narrow."]}, "run_times": {"this_property": ["r²SCAN single point with electric field gradients (14 atoms, 189 k-points, spin-polarised): 78 s on 16 vCPUs (Intel Xeon).", "r²SCAN single point (14 atoms, 189 k-points, spin-polarised): 91 s on 16 vCPUs (Intel Xeon).", "Together these used 45 vCPU-minutes."]}}